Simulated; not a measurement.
{"formula": "CuInO2", "space_group": "R-3m", "property": "the optical frequencies, with the atoms that move in each", "method": {"name": "lattice dynamics at Γ, starting from the crystal as relaxed in optB86b-vdW", "program": "VASP 6.6.1", "run_in": "optB86b-vdW", "as_run": ["VASP calculated the vibrations at Γ from displacements in optB86b-vdW, for the relaxed crystal."], "in_general": "The harmonic frequencies at the zone centre of the primitive cell are calculated in the ground state's own method and magnetic order, for a metal or an insulator. They leave out the longitudinal shift, anharmonicity and the rest of the zone, so they can't show that a crystal is stable. Against 15 or more crystals' measurements, r²SCAN's and HSE06's highest frequency was typically 2 or 3% off, more if soft. Our DFT code gives the force constants, or VASP the forces on displaced atoms, from which our own scripts take them. The scripts impose the crystal's symmetry and the acoustic sum rule, and find the modes."}, "notes": ["VASP calculated the vibrations at Γ from displacements in optB86b-vdW, for the relaxed crystal."], "structure": {"cell": {"a": 3.322, "c": 17.441}, "sites": [["Cu", "3a", 0, 0, 0], ["In", "3b", 0, 0, 0.5], ["O", "6c", 0, 0, 0.1055]], "relaxed_in": "optB86b-vdW", "starting_structure": "a measured one from the Crystallography Open Database"}, "values": {"lowest_optical_vibration_at_Γ_in_cm⁻¹": 122, "highest_vibration_at_Γ_without_the_longitudinal_shift_in_cm⁻¹": 644}, "notes_on_the_results": {"notes": ["Optical vibrations at Γ in cm⁻¹, each with the element that has the largest share of its kinetic energy: 122 (×2, 68% Cu), 264 (48% Cu), 334 (×2, 100% O), 365 (×2, 83% O), 600 (77% O), 644 (100% O). In a polar crystal these are the transverse frequencies.", "Each element's frequency in cm⁻¹, if one of its atoms moved in every primitive cell, all in step, with the other atoms held, as a root mean square over sites and directions: Cu 214, In 168 and O 436. That leaves out the forces between an atom and its own copies, the nearest 3.3 Å away, so an atom that moved alone could be far faster. The root mean square of all the frequencies at Γ, with the three acoustic ones as zero, is 337 cm⁻¹."]}, "run_times": {"this_calculation": ["VASP, optB86b-vdW forces in one displaced cell for Γ phonons, 4 runs (4 atoms, 864 k-points): 71 s to 2.5 min each on 16 vCPUs, summing to 7.0 min."]}}